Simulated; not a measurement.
{"formula": "Sr2CaBiP", "space_group": "P4/mmm", "property": "band gap", "method": {"name": "HSE06, without phonons or spin–orbit coupling, but for the values that name the coupling", "program": "dft", "known_error": "In our tests on 27 semiconductors to which it gave under 1 eV, HSE06 missed the measured gap by 0.2 eV on average."}, "notes": ["The change that spin–orbit coupling makes to the gap is from HSE06 made self-consistent with it.", "In our tests on 16 gaps under 4 eV, HSE06 with the coupling was 0.2 eV narrower than measured on average, and it can be 1 eV narrower in an ionic crystal."], "caution": "Some of these results are doubtful; see the notes after them.", "values": {"band_gap_eV": 0.31, "gap_type": "direct", "valence_top_at": "Γ", "conduction_bottom_at": "Γ", "least_direct_gap_eV": 0.31, "band_gap_with_spin_orbit_eV": 0.0}, "structure": {"cell": {"a": 5.731, "c": 5.4}, "sites": [["Sr", "2e", 0, 0.5, 0.5], ["Ca", "1a", 0, 0, 0], ["Bi", "1c", 0.5, 0.5, 0], ["P", "1b", 0, 0, 0.5]], "relaxed_in": "r²SCAN+rVV10", "starting_structure": "a calculated one from the Alexandria database"}, "ground_state": {"method": "r²SCAN+rVV10", "program": "dft", "energy_above_hull_meV_per_atom": 119, "band_gap_eV": 0.3, "band_gap_with_spin_orbit_eV": 0.0, "magnetic_order": "none"}, "notes_on_the_results": {"notes": ["With the coupling, any gap is under 0.05 eV."]}, "run_times": {"this_property": ["HSE06 single point (5 atoms, 5×5×5 k-mesh): 12 s on 16 vCPUs (AMD EPYC).", "HSE06+SOC single point with band energies (5 atoms, 5×5×5 k-mesh, bands at 1 k-point): 64 s on 16 vCPUs (AMD EPYC).", "Together these used 20 vCPU-minutes."]}}